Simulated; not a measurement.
{"formula": "Mn3Ge", "space_group": "P6_3/mmc", "property": "relaxed structure and ground state", "method": {"name": "BLYP", "program": "dft", "in_general": "The crystal is relaxed with density functional theory in a plane-wave PAW code, using BLYP, a GGA functional, with spin. DFT starts from a learned potential's guess (PET-MAD or PET-OMat) where that lies near the starting structure, and from the starting structure too where the guess goes far. A few collinear magnetic orders are tried wherever a moment survives, and the relaxation keeps the starting symmetry unless such an order lowers it. All this is at 0 K, for perfectly ordered crystals, without zero-point energy, spin–orbit coupling, a Hubbard U or long-range dispersion forces.", "caveats": ["Real crystals have a little extra Mn on the Ge sites. This is the ideal Mn₃Ge."]}, "structure": {"cell": {"a": 5.235, "c": 4.302}, "sites": [["Mn", "6h", 0.8375, 0.675, 0.25], ["Ge", "2c", "1/3", "2/3", 0.25]], "relaxed_in": "BLYP", "starting_structure": "a calculated one from the Materials Project", "before_relaxation": {"space_group": "P6_3/mmc", "cell": {"a": 5.178, "c": 4.178}, "sites": [["Mn", "6h", 0.8387, 0.6774, 0.25], ["Ge", "2c", "1/3", "2/3", 0.25]]}}, "values": {"volume_Å3_per_atom": 12.76, "density_g_per_cm3": 7.72, "formation_energy_eV_per_atom": 0.035, "band_gap_eV": 0.0, "magnetic_order": "antiferromagnetic", "net_spin_moment_μB_per_formula_unit": 0.0, "largest_atomic_spin_moment_μB": 1.98}, "notes_on_the_results": {"notes": ["Relaxed Mn₃Ge: space group P6_3/mmc, 8 atoms in the primitive cell, 12.76 Å³ per atom, 7.72 g/cm³", "Neighbours: Mn has 8 Mn (2 at 2.55, 4 at 2.61 and 2 at 2.68 Å) and 4 Ge (2 at 2.62 and 2 at 2.65 Å) [anticuboctahedron]. Ge has 12 Mn (6 at 2.62 and 6 at 2.65 Å) [anticuboctahedron]. The shortest Ge–Ge distance is 3.71 Å.", "Formation energy: 0.035 eV per atom, from α-Mn (space group I-43m, taken as ferrimagnetic, unlike the real metal) and Ge (space group Fd-3m).", "Magnetism: antiferromagnetic, with no net moment. Spins are parallel out to 2.55 Å, and opposed in all of the Mn–Mn pairs at 2.61 Å and in none at 2.68 Å. The spins form alternating (001) layers, 2.2 Å apart. The moments within atomic spheres, whose radii are about 0.4 of each atom's shortest bond and so grow with it, are Mn ±1.98 μB.", "This is the lowest state found from 20 collinear starts. On the structure relaxed from parallel spins, rougher runs with fewer k-points give the states these energies in meV per Mn, by the share of Mn–Mn pairs that are opposed: this order (none at 2.51 Å, all at 2.57 Å and none at 2.74 Å), −70; none at 2.51 Å, all at 2.57 Å and 2/3 at 2.74 Å, −44; 1/3 at 2.51 Å, 2/3 at 2.57 Å and 1/3 at 2.74 Å, −21; 2/3 at 2.51 Å, 2/3 at 2.57 Å and 2/3 at 2.74 Å, −16.5; parallel, 0. With each relaxed and with the full k-points, this state lies 75 meV per Mn below parallel spins. The list leaves out further states, from −12.6 up.", "Band gap (BLYP): none, so it is a metal. The density of states at the Fermi level, averaged over about 0.1 eV, is 0.70 per eV per atom."]}, "run_times": {"this_calculation": ["BLYP single point, 25 runs: from 4 s (8 atoms, 441 k-points, light settings) to 1.7 min (8 atoms, 441 k-points, spin-polarised, light settings) on 4 vCPUs, summing to 16 min.", "BLYP single point (16 atoms, 245 k-points, spin-polarised, light settings): 34 s on 16 vCPUs (AMD EPYC).", "BLYP relaxation, 2 runs (8 atoms, spin-polarised): 1.7 min (441 k-points, 5 steps) and 2.1 min (576 k-points, 7 steps) on 4 vCPUs.", "BLYP relaxation, 2 runs (spin-polarised): 29 s (8 atoms, 441 k-points, 8 steps) and 1.9 min (16 atoms, 180 k-points, 11 steps) on 16 vCPUs (AMD EPYC).", "BLYP single point with band energies (8 atoms, 1,200 k-points, bands at 192 k-points, spin-polarised): 28 s on 16 vCPUs (AMD EPYC).", "Together these used 2.2 vCPU-hours."]}}